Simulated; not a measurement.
{"material": "amorphous Hf₀.₆La₀.₄O₁.₈ on monolayer WSe₂", "family": "amorphous insulators on monolayer channels", "design": {"channel": "WSe2", "host": "Hf", "guest": "La", "share": 0.4, "nitrogen": 0}, "what": "one periodic stack of amorphous Hf₀.₆La₀.₄O₁.₈ and monolayer WSe₂, with two interfaces", "formula": "Hf24La16W12H8O76Se24", "method": "A stack is periodic, with one perfect trigonal prismatic sheet of 12 formula units between the two faces of a film of the insulator. The film was melted and quenched alone by the learned potential PET-MAD, with every mass set to 25 u, and four hydrogens on each face, which extra anions balance (two H₂O in an oxide). Restraints kept it within 21 Å, the anions apart, and each hydrogen on an anion near its face. That potential, with D3's dispersion, laid the sheet on the film and set the stack's height. Then r²SCAN+rVV10 relaxed its atoms for up to about eight steps at Γ, and r²SCAN at one other k-point lined up the sheet and the film's middle by the potentials at their atoms. The insulator's edges are medians over 6 cells of the glass alone, which PET-MAD quenched and r²SCAN relaxed. They are from PBE0 with 1/ε∞ of exact exchange, in one snapshot of PET-MAD's zero-point and 300 K vibrations. The sheet is cut from the 2H crystal, as r²SCAN+rVV10 relaxes that. Its edges are the free sheet's in HSE06, each moved as spin–orbit coupling moves r²SCAN's. The code is our DFT code, but for the crystal, the spin–orbit shifts and the glass's ε∞, which are VASP's.", "check_against_measurements": {"summary": "This method failed its check, against 20 barriers for holes by photoemission on MoS₂ and WS₂ of one or more layers. A change of insulator was 1.31 eV off (root mean square), where 0.5 was allowed and predicting no change gives 1.28. The values were 1.0 eV off, and the worst, one each of TiO₂ and ZnO, 2.5 eV. Three changes of channel on silica were 0.95 eV off, against 0.57. Six conduction edges by internal photoemission were from 0.4 eV too low to 1.4 eV too high. These figures are from before hydrogen was tethered to the anions in the melt. The channel's gap, which the barrier for electrons subtracts, is unchecked, as are the density, the permittivity and the bonds.", "properties": {}}, "caveats": ["The barriers rest on the dipoles of the film's faces, which the potential and the assumed amount of hydrogen set, and the standard errors leave that out. The potential feels no long-range field, and nothing keeps a film unpolarised. So a stack's barriers are for the film's middle, between faces whose own can differ by 2 eV. An insulator that is grown on a sheet may meet it quite differently, and its screening of the sheet's gap isn't included.", "A stack has a gap if r²SCAN gives it over 0.3 eV at its one k-point. The others are averaged in, and the mean is unsound if they are the majority.", "By our own rule, a cell is partly crystallised if its cations' strongest Bragg peak is over half a perfect crystal's. Glassy ones have 0.15 to 0.4 of it, and some lie between.", "The hybrid's gaps of these glasses can miss those of real films by about 2 eV either way. Silica's is 9.9 eV against a measured 8.9 (Afanas'ev and Stesmans, 2000).", "The quick quench leaves defects in some films, such as molecules of water, or silicon with under four anions."], "this_stack": {"electron_barrier_ev": 2.191, "hole_barrier_ev": 1.882, "r2scan_gap_at_one_k_point_ev": 2.008}, "mean_of_all_stacks": {"electron_barrier_ev": 2.407, "hole_barrier_ev": 1.665, "percent_with_a_gap": 100.0}, "partly_crystallised": false, "strongest_bragg_peak_of_the_cations": 0.294, "closest_pair_across_without_hydrogen": {"atoms": "Se–O", "angstrom": 3.03}, "hydrogens_on_no_anion": 0, "quench_ps": 15.0, "structure_from_learned_potential": {"lattice_angstrom": [[11.424, 0.0, 0.0], [-5.712, 9.894, 0.0], [0.0, 0.0, 25.508]], "sites_fractional": [["W", 0.1596, 0.6688, 0.0716], ["Se", 0.8277, 0.337, 0.0067], ["Se", 0.8278, 0.3369, 0.1375], ["W", 0.3274, 0.0044, 0.0701], ["Se", 0.9932, 0.6689, 0.0064], ["Se", 0.994, 0.6708, 0.1371], ["W", 0.1594, 0.17, 0.0711], ["Se", 0.8264, 0.8368, 0.0062], ["Se", 0.8274, 0.8374, 0.1371], ["W", 0.3263, 0.5034, 0.0716], ["Se", 0.9934, 0.1705, 0.0062], ["Se", 0.995, 0.1707, 0.1373], ["W", 0.4937, 0.8362, 0.0716], ["Se", 0.16, 0.5028, 0.0064], ["Se", 0.1606, 0.5033, 0.137], ["W", 0.4942, 0.3364, 0.0714], ["Se", 0.1591, 0.0028, 0.0056], ["Se", 0.1593, 0.0022, 0.1348], ["W", 0.6609, 0.6712, 0.0719], ["Se", 0.3276, 0.337, 0.0064], ["Se", 0.3265, 0.3355, 0.136], ["W", 0.8292, 0.0043, 0.072], ["Se", 0.4939, 0.6699, 0.0066], ["Se", 0.4933, 0.6699, 0.1367], ["W", 0.6613, 0.1709, 0.0718], ["Se", 0.3272, 0.8357, 0.0059], ["Se", 0.327, 0.8389, 0.1349], ["W", 0.8272, 0.5033, 0.0721], ["Se", 0.4959, 0.1711, 0.0057], ["Se", 0.4928, 0.1689, 0.1359], ["W", 0.9919, 0.8358, 0.0712], ["Se", 0.6613, 0.5039, 0.0068], ["Se", 0.6592, 0.5032, 0.1365], ["W", 0.9943, 0.3366, 0.072], ["Se", 0.6614, 0.0032, 0.0075], ["Se", 0.6606, 0.0029, 0.1367], ["O", 0.779, 0.7423, 0.3979], ["O", 0.5666, 0.7037, 0.3272], ["O", 0.9476, 0.7317, 0.6191], ["O", 0.8916, 0.5391, 0.4017], ["O", 0.5295, 0.694, 0.4375], ["Hf", 0.8845, 0.8373, 0.565], ["Hf", 0.3746, 0.0999, 0.736], ["O", 0.8515, 0.5557, 0.7492], ["Hf", 0.3846, 0.7462, 0.4406], ["Hf", 0.5368, 0.6769, 0.7366], ["La", 0.0434, 0.4352, 0.4676], ["O", 0.6536, 0.4682, 0.3432], ["La", 0.7527, 0.9205, 0.4446], ["O", 0.7774, 0.2877, 0.7397], ["La", 0.3079, 0.5611, 0.3073], ["O", 0.3579, 0.6021, 0.5902], ["La", 0.4352, 0.298, 0.2968], ["La", 0.4538, 0.261, 0.6176], ["O", 0.599, 0.232, 0.443], ["O", 0.4462, 0.2914, 0.706], ["O", 0.089, 0.5578, 0.5654], ["O", 0.5017, 0.1689, 0.5383], ["O", 0.5978, 0.0507, 0.8862], ["O", 0.541, 0.7847, 0.6756], ["La", 0.1703, 0.4328, 0.6312], ["O", 0.159, 0.3501, 0.2949], ["Hf", 0.15, 0.1431, 0.6926], ["O", 0.8154, 0.3349, 0.3119], ["O", 0.6901, 0.3773, 0.6623], ["La", 0.5041, 0.59, 0.5251], ["O", 0.3508, 0.9711, 0.4434], ["La", 0.9707, 0.2485, 0.3387], ["O", 0.9241, 0.0157, 0.3771], ["La", 0.8637, 0.7484, 0.7062], ["O", 0.5396, 0.2138, 0.7811], ["O", 0.967, 0.7494, 0.5125], ["O", 0.2217, 0.9039, 0.3472], ["O", 0.231, 0.8629, 0.551], ["Hf", 0.822, 0.1359, 0.562], ["O", 0.8572, 0.2784, 0.413], ["O", 0.8889, 0.1792, 0.6712], ["O", 0.4417, 0.9485, 0.2854], ["Hf", 0.7364, 0.3366, 0.3822], ["O", 0.4476, 0.49, 0.2527], ["O", 0.6261, 0.5131, 0.4502], ["Hf", 0.9635, 0.2963, 0.7438], ["O", 0.2086, 0.093, 0.7585], ["O", 0.0946, 0.7727, 0.7021], ["O", 0.3925, 0.4287, 0.3755], ["O", 0.878, 0.1432, 0.7967], ["O", 0.8939, 0.01, 0.5353], ["Hf", 0.5876, 0.5902, 0.3797], ["O", 0.452, 0.8497, 0.5114], ["O", 0.1317, 0.298, 0.719], ["O", 0.2966, 0.7956, 0.632], ["O", 0.3382, 0.5498, 0.7166], ["O", 0.5519, 0.9456, 0.4138], ["O", 0.384, 0.3226, 0.49], ["O", 0.5104, 0.1046, 0.6614], ["O", 0.6206, 0.3326, 0.2439], ["Hf", 0.5868, 0.3546, 0.498], ["La", 0.7841, 0.8724, 0.2971], ["Hf", 0.2758, 0.2697, 0.4218], ["O", 0.2972, 0.583, 0.4909], ["O", 0.1155, 0.5056, 0.3808], ["O", 0.2579, 0.0443, 0.6623], ["O", 0.0627, 0.4731, 0.7811], ["Hf", 0.7192, 0.2048, 0.6649], ["La", 0.642, 0.1449, 0.2594], ["O", 0.2302, 0.2572, 0.6228], ["Hf", 0.1551, 0.8648, 0.6253], ["O", 0.0448, 0.6522, 0.3001], ["O", 0.5513, 0.1737, 0.3437], ["La", 0.6197, 0.0531, 0.803], ["O", 0.7666, 0.8131, 0.6266], ["O", 0.623, 0.5593, 0.7348], ["Hf", 0.5274, 0.0521, 0.4855], ["O", 0.7924, 0.0737, 0.2828], ["Hf", 0.032, 0.5893, 0.7327], ["O", 0.0883, 0.9719, 0.5769], ["Hf", 0.0756, 0.9683, 0.3671], ["Hf", 0.161, 0.8799, 0.48], ["Hf", 0.2784, 0.7046, 0.5539], ["O", 0.7837, 0.2779, 0.5909], ["La", 0.8666, 0.508, 0.587], ["Hf", 0.8381, 0.6465, 0.4527], ["Hf", 0.0998, 0.6726, 0.3743], ["O", 0.0016, 0.463, 0.6768], ["O", 0.2776, 0.6902, 0.2396], ["O", 0.5909, 0.4528, 0.566], ["La", 0.8074, 0.5249, 0.2694], ["O", 0.7291, 0.6727, 0.2465], ["O", 0.0203, 0.2836, 0.5536], ["O", 0.316, 0.099, 0.2437], ["O", 0.0295, 0.7982, 0.4141], ["O", 0.1577, 0.0526, 0.4567], ["O", 0.0036, 0.8977, 0.2974], ["O", 0.6776, 0.0161, 0.6153], ["O", 0.7367, 0.8368, 0.7396], ["O", 0.2381, 0.1537, 0.3578], ["O", 0.654, 0.027, 0.7141], ["O", 0.7975, 0.4695, 0.5005], ["O", 0.7186, 0.0875, 0.4975], ["O", 0.3924, 0.93, 0.7433], ["Hf", 0.6468, 0.391, 0.7367], ["La", 0.2046, 0.8553, 0.2573], ["La", 0.1367, 0.1705, 0.5345], ["O", 0.1775, 0.7079, 0.4603], ["O", 0.9675, 0.9928, 0.6857], ["Hf", 0.4645, 0.9083, 0.6752], ["O", 0.7413, 0.7471, 0.5076], ["O", 0.1241, 0.2846, 0.4442], ["O", 0.5069, 0.766, 0.8001], ["O", 0.3198, 0.7516, 0.3676], ["Hf", 0.7674, 0.9578, 0.6756], ["Hf", 0.4232, 0.9738, 0.3614], ["H", 0.6299, 0.6177, 0.2449], ["H", 0.4055, 0.459, 0.2188], ["H", 0.2666, 0.1178, 0.2176], ["H", 0.3685, 0.7477, 0.2271], ["H", 0.6019, 0.045, 0.9236], ["H", 0.2779, 0.4652, 0.7344], ["H", 0.4153, 0.7285, 0.8121], ["H", 0.9207, 0.0945, 0.8093]]}, "structure_after_r2scan": {"lattice_angstrom": [[11.424, 0.0, 0.0], [-5.712, 9.894, 0.0], [0.0, 0.0, 25.508]], "sites_fractional": [["W", 0.1324, 0.6669, 0.071], ["Se", 0.8, 0.3352, 0.0059], ["Se", 0.8007, 0.3341, 0.1366], ["W", 0.2998, 0.003, 0.0694], ["Se", 0.9653, 0.6666, 0.0058], ["Se", 0.9668, 0.669, 0.137], ["W", 0.1316, 0.1673, 0.0706], ["Se", 0.799, 0.8347, 0.0052], ["Se", 0.8001, 0.836, 0.1363], ["W", 0.2998, 0.5023, 0.0713], ["Se", 0.9666, 0.1688, 0.0049], ["Se", 0.9668, 0.1683, 0.1369], ["W", 0.4666, 0.8343, 0.0706], ["Se", 0.1337, 0.5016, 0.0054], ["Se", 0.1333, 0.5015, 0.1372], ["W", 0.4671, 0.3342, 0.071], ["Se", 0.1313, 0.0012, 0.0046], ["Se", 0.132, 0.0001, 0.1354], ["W", 0.6329, 0.6682, 0.0711], ["Se", 0.2998, 0.3351, 0.0058], ["Se", 0.2988, 0.3333, 0.1359], ["W", 0.8011, 0.0026, 0.0707], ["Se", 0.4663, 0.6678, 0.0054], ["Se", 0.4669, 0.6688, 0.1368], ["W", 0.6322, 0.1681, 0.0709], ["Se", 0.2993, 0.8338, 0.005], ["Se", 0.3001, 0.8374, 0.1346], ["W", 0.7989, 0.5012, 0.0716], ["Se", 0.4676, 0.1692, 0.0044], ["Se", 0.4649, 0.1666, 0.1363], ["W", 0.9653, 0.8343, 0.0705], ["Se", 0.6335, 0.5015, 0.0056], ["Se", 0.6318, 0.501, 0.1367], ["W", 0.9678, 0.335, 0.071], ["Se", 0.6336, 0.0019, 0.0055], ["Se", 0.6333, 0.0009, 0.1361], ["O", 0.7852, 0.7421, 0.3962], ["O", 0.5719, 0.7016, 0.326], ["O", 0.9591, 0.7332, 0.6184], ["O", 0.8995, 0.5411, 0.3997], ["O", 0.5361, 0.6934, 0.4368], ["Hf", 0.8955, 0.8387, 0.5644], ["Hf", 0.39, 0.1019, 0.7361], ["O", 0.8671, 0.5579, 0.7504], ["Hf", 0.3917, 0.7474, 0.4398], ["Hf", 0.5507, 0.6795, 0.7377], ["La", 0.0543, 0.4379, 0.4679], ["O", 0.6585, 0.4662, 0.3429], ["La", 0.7585, 0.9207, 0.4453], ["O", 0.7899, 0.2896, 0.7403], ["La", 0.3155, 0.562, 0.305], ["O", 0.3688, 0.6017, 0.5901], ["La", 0.4414, 0.2967, 0.2957], ["La", 0.4679, 0.2652, 0.6184], ["O", 0.6052, 0.2315, 0.4428], ["O", 0.4621, 0.2942, 0.707], ["O", 0.1002, 0.5593, 0.5661], ["O", 0.5103, 0.1695, 0.5382], ["O", 0.5277, 0.9909, 0.8792], ["O", 0.5555, 0.7869, 0.6767], ["La", 0.1794, 0.4323, 0.6318], ["O", 0.1661, 0.3498, 0.2923], ["Hf", 0.1642, 0.1448, 0.6934], ["O", 0.8245, 0.3347, 0.3124], ["O", 0.7058, 0.3826, 0.6628], ["La", 0.5118, 0.5887, 0.5239], ["O", 0.3588, 0.9674, 0.4425], ["La", 0.9828, 0.2502, 0.3402], ["O", 0.9327, 0.0159, 0.3787], ["La", 0.8741, 0.7466, 0.7051], ["O", 0.5541, 0.214, 0.7819], ["O", 0.9751, 0.7476, 0.5121], ["O", 0.2281, 0.9032, 0.348], ["O", 0.2389, 0.8608, 0.5504], ["Hf", 0.8315, 0.1361, 0.5619], ["O", 0.865, 0.2796, 0.4139], ["O", 0.9017, 0.182, 0.6716], ["O", 0.4428, 0.9566, 0.2827], ["Hf", 0.7448, 0.3363, 0.3826], ["O", 0.4556, 0.4895, 0.2512], ["O", 0.6331, 0.5129, 0.4496], ["Hf", 0.9763, 0.2993, 0.7451], ["O", 0.225, 0.0969, 0.759], ["O", 0.1062, 0.7739, 0.7016], ["O", 0.3987, 0.4291, 0.3747], ["O", 0.8894, 0.1465, 0.7992], ["O", 0.903, 0.0103, 0.5347], ["Hf", 0.5931, 0.59, 0.3794], ["O", 0.4603, 0.8499, 0.5108], ["O", 0.1427, 0.2984, 0.7196], ["O", 0.3113, 0.8006, 0.6317], ["O", 0.3514, 0.5526, 0.7174], ["O", 0.5604, 0.9464, 0.4129], ["O", 0.3929, 0.3274, 0.4911], ["O", 0.5244, 0.1082, 0.6622], ["O", 0.6276, 0.3303, 0.2422], ["Hf", 0.5962, 0.3559, 0.4977], ["La", 0.7926, 0.8714, 0.2992], ["Hf", 0.2858, 0.2718, 0.4219], ["O", 0.3046, 0.585, 0.4907], ["O", 0.1245, 0.5069, 0.3791], ["O", 0.2712, 0.0468, 0.6623], ["O", 0.072, 0.4729, 0.7839], ["Hf", 0.733, 0.2085, 0.6654], ["La", 0.6555, 0.1463, 0.2607], ["O", 0.2429, 0.2591, 0.6227], ["Hf", 0.1672, 0.867, 0.6253], ["O", 0.0508, 0.6561, 0.2991], ["O", 0.561, 0.1737, 0.3439], ["La", 0.6298, 0.0516, 0.8035], ["O", 0.7816, 0.8187, 0.6266], ["O", 0.6372, 0.5617, 0.7357], ["Hf", 0.5352, 0.0533, 0.4851], ["O", 0.8021, 0.0725, 0.2841], ["Hf", 0.0485, 0.5937, 0.7352], ["O", 0.099, 0.9725, 0.5765], ["Hf", 0.0848, 0.9711, 0.3684], ["Hf", 0.169, 0.8785, 0.4798], ["Hf", 0.2902, 0.7055, 0.5548], ["O", 0.7968, 0.2803, 0.5912], ["La", 0.8756, 0.5101, 0.5855], ["Hf", 0.8458, 0.6477, 0.4518], ["Hf", 0.1069, 0.6734, 0.3735], ["O", 0.016, 0.465, 0.6801], ["O", 0.2924, 0.7007, 0.2374], ["O", 0.6069, 0.4552, 0.5657], ["La", 0.8138, 0.525, 0.2716], ["O", 0.7412, 0.6765, 0.2443], ["O", 0.0303, 0.284, 0.5535], ["O", 0.2881, 0.1046, 0.2425], ["O", 0.0356, 0.7996, 0.4142], ["O", 0.1712, 0.0545, 0.4568], ["O", 0.0159, 0.9042, 0.2978], ["O", 0.6898, 0.0188, 0.6162], ["O", 0.7509, 0.8384, 0.7398], ["O", 0.2473, 0.1554, 0.3581], ["O", 0.6677, 0.0296, 0.7147], ["O", 0.8069, 0.4686, 0.4983], ["O", 0.7251, 0.0876, 0.4983], ["O", 0.4078, 0.9318, 0.7428], ["Hf", 0.6615, 0.3931, 0.7375], ["La", 0.2061, 0.8612, 0.2576], ["La", 0.1476, 0.1724, 0.5348], ["O", 0.1836, 0.7076, 0.4575], ["O", 0.9818, 0.9949, 0.6872], ["Hf", 0.4802, 0.9113, 0.6748], ["O", 0.7509, 0.7469, 0.5069], ["O", 0.133, 0.2854, 0.4431], ["O", 0.529, 0.7754, 0.8006], ["O", 0.3296, 0.7532, 0.3659], ["Hf", 0.7825, 0.9607, 0.6768], ["Hf", 0.4298, 0.9729, 0.3606], ["H", 0.642, 0.6216, 0.2427], ["H", 0.406, 0.4514, 0.2191], ["H", 0.2053, 0.1087, 0.2443], ["H", 0.3854, 0.7734, 0.2353], ["H", 0.4767, 0.9649, 0.9113], ["H", 0.2921, 0.4676, 0.7352], ["H", 0.4458, 0.7478, 0.819], ["H", 0.9324, 0.0975, 0.8113]]}, "definitions": "The barrier for holes is the channel's valence edge less the insulator's, and that for electrons is the insulator's conduction edge less the channel's. By our own rule, the glass's valence edge passes over one filled level for every 20 anions, which in oxides usually puts it 0.2 to 0.7 eV under the highest, and with nitrogen can put it further. Its conduction edge passes over up to as many empty levels that are spread over fewer than ten atoms.", "run_times": ["r²SCAN and HSE06 on the channel in our DFT code, 2 runs (3 to 12 atoms): 24 to 45 s each on 16 vCPUs (AMD EPYC, Intel Xeon).", "melt, quench and vibrations of the glass with PET-MAD, 6 runs (98 atoms): 1,473 to 1,861 s each on 4 vCPUs (AMD EPYC).", "r²SCAN relaxation of the glass in our DFT code, 6 runs (98 atoms): 194 to 507 s each on 16 vCPUs (AMD EPYC, Intel Xeon).", "levels of the glass in our DFT code, once with HSE06 and twice with dielectric-dependent PBE0, 6 runs (98 atoms): 481 to 1,260 s each on 16 vCPUs (AMD EPYC, Intel Xeon).", "melt and quench of the film with PET-MAD, 16 runs (124 atoms): 1,356 to 2,573 s each on 4 vCPUs (AMD EPYC).", "relaxation of the sheet on the film with PET-MAD and D3, 16 runs (160 atoms): 383 to 1,130 s each on 4 vCPUs (AMD EPYC).", "r²SCAN+rVV10 relaxation of the stack in our DFT code, 16 runs (160 atoms): 116 to 248 s each on 16 vCPUs (AMD EPYC, Intel Xeon)."]}